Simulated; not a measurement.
{"formula": "Tm2RuB6", "space_group": "Pbam", "property": "plasma frequency and Fermi velocity", "method": {"name": "r²SCAN", "program": "Our DFT code and BoltzTraP2 26.3.1", "known_error": "In our tests on 28 metals, its plasma frequencies missed the measured ones by 13% in the median and were mostly too high, most of all in the magnets Fe and FeSn, at 1.7 and 2.6 times the measured."}, "notes": ["BoltzTraP2 interpolated the bands from 680 irreducible k-points. The sums over the Fermi surface are at 300 K, without spin–orbit coupling. The plasma frequency is Drude's, unscreened. All electrons are taken to have one mean free path λ, which isn't calculated. Correlations that make electrons heavier are left out.", "The remaining notes are on the crystal's structure and ground state.", "Tm is calculated as trivalent, with its 4f electrons held in the core, so their moment and levels are left out. Its PAW file is pslibrary's, regenerated with an added f projector that was set by agreement with VASP."], "structure": {"cell": {"a": 9.039, "b": 11.399, "c": 3.607}, "sites": [["Tm", "4g", 0.0562, 0.1272, 0], ["Tm", "4g", 0.1786, 0.4143, 0], ["Ru", "4g", 0.1377, 0.679, 0], ["B", "4h", 0.0176, 0.2871, 0.5], ["B", "4h", 0.0535, 0.5667, 0.5], ["B", "4h", 0.1086, 0.97, 0.5], ["B", "4h", 0.1314, 0.8152, 0.5], ["B", "4h", 0.2088, 0.2341, 0.5], ["B", "4h", 0.2482, 0.5798, 0.5]], "relaxed_in": "r²SCAN", "starting_structure": "a calculated one from the Materials Project"}, "values": {"plasma_frequency_eV": 1.68, "rms_fermi_velocity_1e5_m_per_s": 3.58, "resistivity_times_mean_free_path_1e-16_ohm_m2": 68.1, "lowest_plasma_frequency_eV": 1.2, "highest_plasma_frequency_eV": 1.88, "resistivity_times_mean_free_path_along_best_axis_1e-16_ohm_m2": 55.4, "resistivity_times_mean_free_path_along_worst_axis_1e-16_ohm_m2": 110}, "ground_state": {"method": "r²SCAN", "program": "our DFT code", "energy_above_hull_meV_per_atom": 0, "magnetic_order_without_4f_moments": "none"}, "notes_on_the_results": {"notes": ["The plasma frequency is 1.88 eV along a, 1.86 along b and 1.20 along c, with a root mean square of 1.68. On their own k-mesh, these sums have 0.087 states per eV and atom at the Fermi level.", "The resistivity times λ is 55.4 × 10⁻¹⁶ Ω m² along a, 59.0 along b and 110 along c, with a harmonic mean of 68.1."]}, "run_times": {"this_property": ["Our DFT code, r²SCAN single point with band energies, 7 runs (36 atoms, 144 k-points): from 21 s (bands at 50 k-points) to 61 s (bands at 680 k-points) on 16 vCPUs (AMD EPYC), summing to 4.8 min.", "BoltzTraP2, band interpolation and Boltzmann transport, 4 runs (36 atoms, 6 bands): from 3 s (50 irreducible k-points) to 3 s (680 irreducible k-points) on 4 vCPUs (AMD EPYC), summing to 12 s.", "Together these used 77 vCPU-minutes."]}}